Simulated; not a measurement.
{"film": "amorphous In–Ga–Zn oxide (In:Ga:Zn = 10:1:1)", "defect": "one added H", "method": "Plane-wave PAW DFT in VASP 6.6.1, with the potentials In_d, Ga_d_GW, Zn, O and H, at 450 eV, in a periodic amorphous cell of about 72 metal atoms, made self-consistent at the one k-point (¼, ¼, ¼). Each run begins with a rough one in PBEsol, which in a charged cell gives a BRMIX warning, as it starts from neutral atoms. Every run is a single point at a structure that r²SCAN relaxed in our DFT code, in a cell that a learned potential had quenched. A defect's structure is a minimum from a search about one site. It needn't be the lowest there, nor its charge the stable one. The cell has one defect for about 100 O, and a uniform background cancels any charge. Its O are matched to the perfect film's by the least movement, which also names any vacant site, and a distance from the defect is from the nearest of that site and its H. r²SCAN and LAK are meta-GGAs, and HSE06 is a screened hybrid. A shift is a core electron's binding energy, as XPS sees it, less its element's mean in the perfect cell. An initial-state shift has no hole, and is that of the depth of r²SCAN's 1s level, for the metals too. A shift with the hole comes from the cost in total energy of taking an electron from one atom's O 1s, In 3d, Ga 2p or Zn 2p shell and out of the cell, while the valence electrons relax, without spin, and the atoms and the other core electrons are held. That cost less the 1s level's depth is set against its mean over eight O, or two atoms of that metal, drawn at random from the perfect cell, and the difference is added to the initial-state shift. A defect's cell is aligned with the perfect one on the levels of the half of the atoms that lie furthest from the defect. The atoms described are any hydroxyl's O, the nearest metal to any H on metal and, where electrons are trapped, the nearby metal or pair of metals whose spheres gain most s electrons in r²SCAN. Beside an H, those must also match the metals that hold the electrons in our DFT code. If that leaves no O or no metal, the most changed one is added, which is that within 4 Å whose 1s level the defect moves most, up or down. In, Ga and Zn count as bonded to O within 2.65, 2.35 and 2.5 Å, and to H within 2.45, 2.2 and 2.25, and H to O within 1.3.", "film's_making": "The film is modelled by 7 cubic, periodic and stoichiometric cells of 177 atoms, with no surface and no hydrogen of their own. A learned potential cooled each from a melt, at 30 K/ps from 1,900 to 700 K, at no pressure. Most compositions were cooled more slowly, but those like this one then tend to crystallise. 1 more of this film's cells was dropped for beginning to crystallise. r²SCAN relaxed the cells to zero pressure, though a cube keeps a shear stress of about 1 GPa, and aged them: it put a vacancy (neutral, and +2) or a proton at each O, or a hydride beside each metal atom, relaxed, undid that and relaxed again, and kept any form that was over 0.04 eV lower with no O–O or metal–metal bond. A wider search can still find lower ones. A sputtered or ALD film isn't made so, and its structure may differ.", "known_errors": "An initial-state shift can have the wrong sign beside a defect: in our first 450 or so defects, r²SCAN's hole added 0.4 to 1.0 eV at a hydroxyl, and took 0.3 to 1.0 eV from a metal with trapped electrons, 0.2 ± 0.1 from a hydride's metal and 0.1 ± 0.2 from an O beside a vacancy. Beside a charged defect that was alone, with no free carriers, the shifts would be roughly 0.2 eV higher for each positive charge and lower for each negative one, which can be 100% of them, and that isn't added. The few drawn atoms leave the zero of the shifts with a hole unsure by about 0.04 eV, or 8% of a shift of 0.5 eV. In five defects' cells, a cutoff of 600 eV or four k-points moved r²SCAN's shifts by at most 0.01 eV, or 2% of their mean size. Between gases, such shifts were within about 5% of those of PySCF with all electrons, though each metal had only two or three gases. No larger cell was tried, and no second code has repeated a film.", "lab_check": "Against hydroxyls' measured O 1s shifts in eight crystalline hydroxides and oxyhydroxides, r²SCAN's were 14% (0.16 eV) off on average, mostly too small, which passes our bar of 25%. LAK's and HSE06's were 12% off. In amorphous InGaZnO₄, ZnGa₂O₄ and ZnAl₂O₄, seven separations of O 1s from a metal's line, less the same in that metal's own oxide, were 92% (0.23 eV) off in r²SCAN, which misses that bar, though the sources themselves scatter by 0.1 to 0.3 eV. The shifts of metal–metal bonds in GaSe and InSe had the right sign and were 33% too small, but are too few for a test. No shift at a vacancy or a hydride was checked.", "series": "XPS shifts: added H atoms in amorphous In–Ga–Zn oxide (In:Ga:Zn = 10:1:1)", "cell": {"name": "cell 3, site 114", "atoms_with_no_defect": "In60 Ga6 Zn6 O105", "side_Å": 13.24, "film's_density_g/cm³": 6.57}, "charge": "−1", "hydrogen_is": "H on metal", "atoms_within_4_Å_of_the_defect_or_described_below,_by_their_numbers_in_this_cell,_xyz_in_Å": "H 177: 0.00 0.00 0.00; In 6: -1.35 0.94 0.73; O 165: 0.66 2.15 1.15; O 113: -2.21 -0.91 1.15; In 7: 0.51 0.02 -2.62; O 123: 2.22 -1.01 1.14; O 173: 1.85 -1.16 -1.59; In 56: 1.12 -2.49 0.13; O 152: 0.07 1.97 -1.91; O 114: -1.60 -0.33 -2.24; In 29: 1.77 0.66 2.44; In 47: 1.55 2.63 -0.69; O 72: 0.10 -0.63 3.26; O 103: -0.43 -2.94 1.59; In 55: 3.35 -0.11 -0.46; O 130: -0.46 -3.28 -1.06; O 160: -3.00 1.78 -0.27; Ga 63: -1.48 -1.71 2.68; O 107: -2.07 1.42 2.76; O 148: 3.01 1.53 -1.71; In 30: -1.84 -2.37 -2.52", "about_this_form": ["This form came from a search for H on metal, which usually isn't the lowest at this charge: in r²SCAN a hydroxyl beside a metal–metal bond is often lower."], "atoms": [{"line": "O 1s of atom 165", "is": "the most changed O within 4 Å", "neighbours_(and_how_many_O_each_metal_has)": "In at 2.10 Å (4 O), In at 2.15 Å (6 O), In at 2.26 Å (6 O), In at 2.39 Å (4 O)", "from_the_defect_Å": 2.53, "in_the_perfect_film": "In at 2.15 Å (4 O), In at 2.15 Å (4 O), In at 2.32 Å (6 O), In at 2.32 Å (6 O)", "moved_from_there_Å": 0.26, "initial-state_shift_in_r²SCAN_eV": 0.63, "of_which_the_change_from_the_perfect_film_eV": -0.6, "shift_with_the_hole_eV": {"r²SCAN": 0.39, "LAK": 0.39, "HSE06": 0.41}}, {"line": "In 3d of atom 6", "is": "the nearest metal to an H on metal", "neighbours": "O at 2.08, 2.11, 2.21 and 2.39 Å; H at 1.80 Å; nearest metal Ga at 3.29 Å", "from_the_defect_Å": 1.8, "in_the_perfect_film": "O at 2.05, 2.06, 2.13 and 2.15 Å; nearest metal Ga at 3.39 Å", "moved_from_there_Å": 0.35, "initial-state_shift_in_r²SCAN_eV": 0.14, "of_which_the_change_from_the_perfect_film_eV": -0.51, "shift_with_the_hole_eV": {"r²SCAN": -0.05, "LAK": -0.07, "HSE06": -0.06}}], "other_atoms_within_4_Å": {"columns": "the atom (and its neighbours), its distance from the defect in Å, its initial-state shift in r²SCAN, and the change in that from the perfect film, in eV", "rows": ["O 113 (In2Ga) 2.65 -0.83 -0.54", "In 7 (5 O) 2.67 0.00 0.08", "O 123 (In4) 2.69 0.25 -0.01", "O 173 (In4, was In3) 2.70 -0.06 0.03", "In 56 (6 O) 2.73 -0.08 0.09", "O 152 (In3) 2.75 -0.25 -0.14", "O 114 (In3) 2.77 -0.06 -0.02", "In 29 (6 O) 3.09 0.52 -0.01", "In 47 (4 O) 3.13 0.18 -0.21", "O 72 (In3Ga) 3.32 0.09 -0.08", "O 103 (In2Ga2) 3.37 -0.19 -0.05", "In 55 (5 O) 3.38 0.25 -0.03", "O 130 (In3Ga) 3.48 0.27 -0.04", "O 160 (In3Zn) 3.50 0.35 -0.15", "Ga 63 (6 O) 3.51 -0.22 -0.08", "O 107 (In2Ga, was In3Ga) 3.74 -0.23 -0.32", "O 148 (In3) 3.79 0.10 -0.03", "In 30 (6 O) 3.92 -0.07 -0.02"]}, "initial-state_shifts_in_r²SCAN_of_the_cell's_105_O": {"mean_change_from_the_perfect_film_of_the_12_within_4_Å_eV": -0.16, "greatest_eV": {"here": 0.7, "at_the_same_sites_in_the_perfect_film": 1.23}, "number_over_+0.8_eV": {"here": 0, "at_the_same_sites_in_the_perfect_film": 1}}, "rough_addition_to_the_shifts_beside_the_defect_if_it_were_alone,_with_no_background_or_free_carriers,_as_a_point_charge_in_the_film's_calculated_static_permittivity_eV": -0.17, "mean_seconds_for_one_hole_on_16_vCPUs,_with_the_last_two_starting_from_r²SCAN's_orbitals": {"the start in PBEsol": 305, "r²SCAN": 423, "LAK": 610, "HSE06": 2868}, "run_times": ["r²SCAN ground state, with core levels and field gradients, in VASP, 2 runs (177 to 178 atoms): 620 to 698 s each on 16 vCPUs (AMD EPYC).", "single points with a core hole in r²SCAN, then LAK, then HSE06, in VASP, 2 runs (178 atoms): 3,091 to 5,326 s each on 16 vCPUs (AMD EPYC, Intel Xeon).", "LAK ground state, with core levels and field gradients, in VASP (178 atoms): 936 s on 16 vCPUs (Intel Xeon).", "HSE06 ground state, with core levels and field gradients, in VASP (178 atoms): 3,545 s on 16 vCPUs (AMD EPYC)."]}